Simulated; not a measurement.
{"formula": "Tb3In5S12", "space_group": "P2_1/m", "property": "relaxed structure and formation energy", "method": {"name": "r²SCAN", "program": "our DFT code", "known_error": "On compounds of trivalent lanthanides with 4f in the core in our tests, it missed measured volumes by 1.5% and five formation enthalpies by 0.1 eV per atom on average. Its competing phases and elements may have used any of our builds. Put on one zero, their energies agreed within 0.13 meV per atom in nine of ten, but about one magnetic run in fifty ended in another state."}, "notes": ["A learned potential took the relaxation's first steps, and DFT finished it. No distortion of lower symmetry was looked for, except any that an order of spins or orbitals brings, so the crystal may be unstable against one.", "The hull is built from a list of measured and predicted phases of these elements, in the same method. Most of those were relaxed by a learned potential and then loosely by DFT, which in a few left the potential's cell as it was.", "A label such as Tb1 counts that element's sites, in the structure's order.", "Our list of phases has no other structure of this formula, so none was compared.", "Tb is calculated as trivalent, with its 4f electrons held in the core, so their moment and levels are left out. Its PAW file is pslibrary's, regenerated with an added f projector that was set by agreement with VASP.", "Holding 4f in the core leaves false steps in formation energy from one lanthanide to the next. The energy above the hull mostly cancels these steps. A frozen 4f shell overstates the lanthanides' contraction. In our r²SCAN tests against measured cells, insulators' volumes were typically 2% too large with Pr or Nd and 1 to 2% too small with Dy to Tm, against 0.5% too large with Y, La or Lu.", "The gap in r²SCAN is typically 20 to 30% too narrow, by our tests."], "values": {"formation_energy_eV_per_atom": -1.379, "energy_above_hull_meV_per_atom": 6, "band_gap_eV": 1.92, "gap_is_direct": false, "least_direct_gap_eV": 2.02, "density_g_per_cm3": 5.26, "volume_Å3_per_atom": 22.64, "magnetic_order_without_4f_moments": "none", "dimensions_of_bonding": 3, "is_polar": false, "nearest_neighbours_Å": {"In–S": 2.46, "Tb–S": 2.72}, "neighbours": {"Tb1": "7 S at 2.72 to 2.84 Å", "Tb2 and Tb3": "8 S at 2.77 to 3.06 Å", "In1": "4 S (1 at 2.46, 2 at 2.48 and 1 at 2.49 Å) [InS₄ tetrahedron, angles 101 to 115°]", "In2, In3, In4 and In5": "6 S at 2.53 to 2.83 Å [InS₆ octahedron, uneven bonds, angles 76 to 107°]", "S1 and S10": "2 In at 2.49 to 2.60 Å and 2 Tb at 2.74 to 2.87 Å", "S2 and S9": "3 In at 2.46 to 2.61 Å", "S3": "3 Tb (2 at 2.77 and 1 at 2.85 Å) and 2 In at 2.83 Å", "S4": "2 In at 2.72 Å and 3 Tb (1 at 2.84 and 2 at 2.93 Å)", "S5 and S7": "3 In at 2.61 to 2.74 Å and 2 Tb at 2.92 to 2.97 Å", "S6": "4 In (2 at 2.63 and 2 at 2.65 Å)", "S8": "3 In at 2.56 Å and 1 Tb at 3.06 Å", "S11": "1 In at 2.54 Å and 3 Tb (2 at 2.72 and 1 at 2.79 Å)", "S12": "5 Tb (4 at 2.84 and 1 at 2.89 Å)"}, "shortest_distances_of_other_pairs_Å": {"Tb–In": 3.75, "Tb–Tb": 3.86, "In–In": 3.89}, "lowest_mixture_of_other_formulas": [{"formula": "In2S3", "space_group": "I4_1/amd", "share_of_atoms": 0.5, "formation_energy_eV_per_atom": -0.767, "structure_is_from": "the Materials Project"}, {"formula": "Tb3InS6", "space_group": "Pnnm", "share_of_atoms": 0.5, "formation_energy_eV_per_atom": -2.003, "structure_is_from": "the Materials Project"}], "energy_above_that_mixture_meV_per_atom": 6}, "measured": ["Measured at an unlisted temperature: a = 10.998 Å, b = 3.897 Å, c = 21.259 Å and β = 96.36° (Carré, Acta Crystallographica B 33, 1163, 1977; COD 2107223). The relaxed volume is the same. In the measured cell, the relaxed fractional coordinates put every atom within 0.10 Å of its measured place.", "Measured: density 5.4 g/cm³ (monoclinic).", "Measured: density 5.26 g/cm³ (monoclinic, X-ray density).", "Measured: volume 22.64 Å³/atom (diffraction)."], "structure": {"cell": {"a": 10.963, "b": 3.893, "c": 21.336, "beta": 96.05}, "sites": [["Tb", "2e", 0.0288, 0.25, 0.412], ["Tb", "2e", 0.7131, 0.25, 0.7148], ["Tb", "2e", 0.914, 0.25, 0.2348], ["In", "2e", 0.2399, 0.25, 0.9413], ["In", "2e", 0.3512, 0.25, 0.6667], ["In", "2e", 0.5443, 0.25, 0.1744], ["In", "2e", 0.6506, 0.25, 0.527], ["In", "2e", 0.8339, 0.25, 0.8859], ["S", "2e", 0.0603, 0.25, 0.8596], ["S", "2e", 0.1354, 0.25, 0.038], ["S", "2e", 0.1643, 0.25, 0.2103], ["S", "2e", 0.2789, 0.25, 0.3876], ["S", "2e", 0.2919, 0.25, 0.7828], ["S", "2e", 0.4215, 0.25, 0.5526], ["S", "2e", 0.4866, 0.25, 0.2901], ["S", "2e", 0.6074, 0.25, 0.8422], ["S", "2e", 0.6205, 0.25, 0.0623], ["S", "2e", 0.7979, 0.25, 0.349], ["S", "2e", 0.8752, 0.25, 0.5085], ["S", "2e", 0.9635, 0.25, 0.6843]], "relaxed_in": "r²SCAN", "before_relaxation": {"source": "a measured one from the Crystallography Open Database", "space_group": "P2_1/m", "cell": {"a": 10.998, "b": 3.897, "c": 21.259, "beta": 96.36}, "sites": [["Tb", "2e", 0.0293, 0.25, 0.411], ["Tb", "2e", 0.7163, 0.25, 0.7158], ["Tb", "2e", 0.912, 0.25, 0.2336], ["In", "2e", 0.2424, 0.25, 0.9417], ["In", "2e", 0.3524, 0.25, 0.6687], ["In", "2e", 0.5398, 0.25, 0.1712], ["In", "2e", 0.6533, 0.25, 0.5262], ["In", "2e", 0.8384, 0.25, 0.8882], ["S", "2e", 0.0621, 0.25, 0.8605], ["S", "2e", 0.1324, 0.25, 0.0358], ["S", "2e", 0.1618, 0.25, 0.209], ["S", "2e", 0.2779, 0.25, 0.3861], ["S", "2e", 0.2928, 0.25, 0.7851], ["S", "2e", 0.4227, 0.25, 0.555], ["S", "2e", 0.4835, 0.25, 0.2882], ["S", "2e", 0.6092, 0.25, 0.8466], ["S", "2e", 0.6213, 0.25, 0.0597], ["S", "2e", 0.7977, 0.25, 0.3485], ["S", "2e", 0.8768, 0.25, 0.5081], ["S", "2e", 0.9657, 0.25, 0.6854]]}}, "notes_on_the_results": {"notes": ["Through its 7 S, Tb1 shares a face with 1 Tb, edges with 6 Tb and 2 In, and corners with 2 Tb and 3 In. Through its 8 S, Tb2 shares faces with 2 Tb and 1 In, edges with 4 Tb and 4 In, and corners with 6 In. Through its 8 S, Tb3 shares faces with 3 Tb, edges with 2 Tb and 5 In, and corners with 2 Tb and 4 In. Through its 4 to 6 S, each In shares a face with 0 to 1 Tb, edges with 0 to 3 Tb and 0 to 4 In, and corners with 2 to 4 Tb and 3 to 7 In (In–S–In 103 to 130°).", "The formation energy is relative to hcp Tb (taken without spin, though weak 5d moments would lower that metal by about 20 meV per atom in r²SCAN with 4f frozen), tetragonal In and orthorhombic S₈.", "The relaxed crystal is itself among the listed phases, one from the Materials Project, and the Materials Project or the COD lists a sample in its space group.", "No moments survive from a start with parallel spins.", "The band gap is indirect, from a point near k = (0, 0.14, 0.5) to the zone-boundary point k = (0, 0, 0.5). At their nearest, the two edges' k-points lie 0.23 Å⁻¹ apart. The least direct gap lies at a point near k = (0.11, 0, −0.5). Here k is in the reciprocal axes of the conventional cell."]}, "run_times": {"relaxation_and_ground_state": ["The learned potential PET-OMat, first guess at the structure, which DFT may not use (40 atoms): 14 s on 4 vCPUs (AMD EPYC).", "Our DFT code, r²SCAN single point, 2 runs (40 atoms): 19 s (12 k-points, spin-polarised) and 23 s (48 k-points) on 16 vCPUs (AMD EPYC).", "Our DFT code, r²SCAN relaxation (40 atoms, 12 k-points, 7 steps): 23 s on 16 vCPUs (AMD EPYC).", "Our DFT code, r²SCAN single point with band energies, 3 runs (40 atoms, 12 k-points): from 16 s (bands at 10 k-points) to 28 s (bands at 38 k-points) on 16 vCPUs (AMD EPYC), summing to 63 s.", "Together these used 35 vCPU-minutes."]}}